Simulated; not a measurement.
{"material": "amorphous B₂Hf₂O₇ on 4H-SiC", "family": "amorphous insulators on GaN and silicon carbide", "design": {"channel": "4H-SiC", "host": "Hf", "guest": "B", "share": 0.5, "nitrogen": 0}, "what": "one cell of amorphous B₂Hf₂O₇", "formula": "Hf20B20O70", "method": "Quenched from the melt with the learned potential PET-MAD, which also gave the vibrations, and relaxed with its cell in r²SCAN (our DFT code). The gap with vibrations is from one snapshot, so its difference from the gap at rest is noisy. A gap is at Γ. It passes over one filled level for every 20 anions, and up to as many empty ones that are spread over fewer than ten atoms. The optical permittivity is from r²SCAN in VASP.", "check_against_measurements": {"summary": "Barriers for holes were compared with 18 photoemission values from three groups, mostly of simple oxides on GaN. A change of insulator within one group's values was 0.63 eV off, against 1.03 eV for predicting no change, but among the metal oxides alone it was hardly better than predicting no change. Barriers for electrons failed the same check (1.6 eV off, no better than no change), and oxynitrides, the interface's own dipole and the other properties are unchecked.", "properties": {"barrier for holes": {"bar": "missed, with an error in a change of 0.63 eV, where 0.5 was allowed and predicting no change gives 1.03", "least_change_taken_as_resolved": "0.65 eV"}}, "failed": {"barrier for electrons": "an error in a change of 1.63 eV, against a bar of 0.50 and 1.60 for predicting no change"}}, "known_limit": "Against 12 measured cases on GaN and SiC, ten of this method's conduction edges were within about 0.8 eV, as often high as low. MgO's was about 3 eV too low, and that of an oxide of Al and Ti 1.5 eV too high. So a change in the barrier for electrons between insulators was no better than predicting none.", "caveats": ["By our own rule, a cell is partly crystallised if its cations' strongest Bragg peak is over half a perfect crystal's. Glassy ones have 0.15 to 0.4 of it, and some lie between.", "The hybrid's gaps of these glasses can miss those of real films by about 2 eV either way. Silica's is 9.9 eV against a measured 8.9 (Afanas'ev and Stesmans, 2000), and MgO's barriers on GaN are 2.3 eV for holes and 0.1 for electrons, against a measured 1.2 and 2.8 (Supardan and colleagues, 2019)."], "quench_ps": 14.1, "partly_crystallised": false, "density_g_cm3": 6.034, "optical_permittivity_zz": 3.243, "gap_ev": {"r2scan": 4.918, "hse06": 6.073, "dielectric_dependent_pbe0": 7.418, "dielectric_dependent_pbe0_with_vibrations": 7.029}, "cations": {"B": {"anions_around": 3.15, "median_bond_angstrom": 1.38}, "Hf": {"anions_around": 6.35, "median_bond_angstrom": 2.129}}, "largest_force_left_ev_angstrom": 0.046, "structure_from_learned_potential": {"lattice_angstrom": [[11.222, 0.0, 0.0], [0.0, 11.222, 0.0], [0.0, 0.0, 11.222]], "sites_fractional": [["Hf", 0.2957, 0.7771, 0.7871], ["O", 0.3607, 0.5959, 0.8375], ["O", 0.82, 0.0191, 0.3617], ["Hf", 0.6996, 0.6494, 0.3785], ["B", 0.0622, 0.5058, 0.4151], ["Hf", 0.8427, 0.8899, 0.9327], ["O", 0.0802, 0.6642, 0.1284], ["B", 0.9197, 0.4802, 0.9092], ["B", 0.1, 0.7304, 0.0186], ["O", 0.3124, 0.2337, 0.1746], ["B", 0.0066, 0.2826, 0.4614], ["O", 0.2171, 0.4444, 0.7898], ["O", 0.4186, 0.1435, 0.5701], ["B", 0.1263, 0.8842, 0.2926], ["B", 0.285, 0.7902, 0.399], ["B", 0.6714, 0.3818, 0.5267], ["O", 0.8971, 0.0564, 0.0109], ["O", 0.3976, 0.411, 0.3314], ["B", 0.2785, 0.0719, 0.7585], ["O", 0.5262, 0.1974, 0.9731], ["O", 0.7805, 0.7759, 0.4746], ["O", 0.9425, 0.5309, 0.4424], ["O", 0.5822, 0.7584, 0.2917], ["Hf", 0.6452, 0.2785, 0.0714], ["O", 0.0891, 0.3669, 0.4151], ["O", 0.0462, 0.9396, 0.3614], ["B", 0.7108, 0.7057, 0.8416], ["O", 0.2998, 0.9607, 0.7087], ["O", 0.398, 0.4489, 0.5892], ["O", 0.1717, 0.1233, 0.7457], ["O", 0.7442, 0.4714, 0.4662], ["O", 0.5638, 0.9196, 0.4721], ["O", 0.3873, 0.4037, 0.9135], ["O", 0.7607, 0.7122, 0.955], ["Hf", 0.523, 0.5389, 0.9284], ["Hf", 0.4227, 0.9688, 0.5765], ["O", 0.9432, 0.2035, 0.7594], ["O", 0.491, 0.633, 0.0655], ["O", 0.9767, 0.2451, 0.009], ["O", 0.41, 0.0826, 0.2996], ["B", 0.3378, 0.1739, 0.2817], ["O", 0.2809, 0.2323, 0.3773], ["O", 0.1495, 0.5609, 0.4858], ["O", 0.7576, 0.7901, 0.7644], ["Hf", 0.4174, 0.6246, 0.5652], ["Hf", 0.7917, 0.2819, 0.7726], ["O", 0.0677, 0.5438, 0.6815], ["O", 0.5913, 0.6595, 0.5382], ["Hf", 0.334, 0.1936, 0.9889], ["O", 0.8106, 0.6262, 0.2474], ["B", 0.0843, 0.2939, 0.0438], ["O", 0.3904, 0.8345, 0.1946], ["O", 0.8457, 0.4428, 0.8235], ["B", 0.5146, 0.4219, 0.2863], ["O", 0.6801, 0.9569, 0.941], ["O", 0.0037, 0.9073, 0.6168], ["Hf", 0.6701, 0.8221, 0.5976], ["O", 0.8031, 0.192, 0.1459], ["O", 0.0916, 0.5292, 0.2887], ["O", 0.63, 0.0044, 0.1967], ["O", 0.2001, 0.0525, 0.9779], ["O", 0.4143, 0.0381, 0.0515], ["O", 0.1819, 0.7787, 0.3377], ["B", 0.1057, 0.4942, 0.7859], ["O", 0.127, 0.817, 0.7643], ["O", 0.887, 0.5066, 0.0228], ["O", 0.4027, 0.8723, 0.903], ["O", 0.1567, 0.9187, 0.1819], ["O", 0.5588, 0.5362, 0.3008], ["B", 0.0388, 0.8904, 0.7294], ["Hf", 0.8009, 0.0116, 0.1933], ["Hf", 0.2205, 0.3787, 0.2739], ["Hf", 0.51, 0.9327, 0.2966], ["O", 0.8957, 0.3289, 0.4892], ["O", 0.1692, 0.2728, 0.9593], ["B", 0.8621, 0.1825, 0.03], ["Hf", 0.2861, 0.9131, 0.0567], ["O", 0.1039, 0.3438, 0.1496], ["B", 0.1512, 0.5993, 0.2074], ["O", 0.2117, 0.7576, 0.9805], ["B", 0.1523, 0.5868, 0.6034], ["O", 0.7767, 0.2304, 0.9476], ["O", 0.3264, 0.8955, 0.4414], ["O", 0.4311, 0.7815, 0.6574], ["B", 0.3164, 0.4789, 0.8476], ["Hf", 0.9437, 0.0084, 0.4848], ["O", 0.2682, 0.5669, 0.194], ["B", 0.6737, 0.0424, 0.6881], ["O", 0.9789, 0.9558, 0.8216], ["O", 0.7577, 0.9953, 0.6138], ["O", 0.6185, 0.635, 0.8128], ["O", 0.3588, 0.6879, 0.4061], ["O", 0.3721, 0.1233, 0.8211], ["O", 0.8441, 0.8544, 0.1158], ["O", 0.5833, 0.3333, 0.4603], ["Hf", 0.439, 0.6619, 0.225], ["O", 0.6714, 0.138, 0.7585], ["O", 0.2473, 0.6542, 0.6401], ["O", 0.5695, 0.9672, 0.7054], ["Hf", 0.0507, 0.1217, 0.8739], ["Hf", 0.8748, 0.6644, 0.0937], ["B", 0.8651, 0.4444, 0.4672], ["O", 0.5625, 0.3373, 0.2172], ["O", 0.0414, 0.4934, 0.8874], ["O", 0.697, 0.3547, 0.6378], ["Hf", 0.4152, 0.3025, 0.4967], ["O", 0.6389, 0.428, 0.9901], ["O", 0.9939, 0.7575, 0.9702], ["O", 0.0249, 0.1667, 0.4765], ["Hf", 0.5243, 0.0189, 0.8977]]}, "structure_after_r2scan": {"lattice_angstrom": [[10.993, -0.112, -0.144], [-0.112, 10.773, 0.19], [-0.144, 0.19, 11.406]], "sites_fractional": [["Hf", 0.2958, 0.7782, 0.7901], ["O", 0.3635, 0.6016, 0.8468], ["O", 0.7557, 0.9883, 0.3506], ["Hf", 0.7136, 0.6555, 0.3863], ["B", 0.0649, 0.4856, 0.4197], ["Hf", 0.8461, 0.888, 0.9287], ["O", 0.0728, 0.6759, 0.1407], ["B", 0.9249, 0.4868, 0.9185], ["B", 0.0964, 0.7302, 0.0268], ["O", 0.3253, 0.2355, 0.1672], ["B", 0.9834, 0.2567, 0.4435], ["O", 0.2203, 0.446, 0.7897], ["O", 0.4031, 0.1401, 0.5713], ["B", 0.0934, 0.8765, 0.2716], ["B", 0.2614, 0.7843, 0.3946], ["B", 0.6684, 0.3854, 0.5418], ["O", 0.9129, 0.0556, 0.0074], ["O", 0.4064, 0.4171, 0.3251], ["B", 0.2834, 0.0784, 0.7523], ["O", 0.5402, 0.2056, 0.9668], ["O", 0.7843, 0.7887, 0.495], ["O", 0.9493, 0.5232, 0.4536], ["O", 0.6057, 0.7726, 0.2895], ["Hf", 0.6585, 0.2568, 0.0914], ["O", 0.0734, 0.3434, 0.4008], ["O", 0.9872, 0.912, 0.319], ["B", 0.7121, 0.6985, 0.8414], ["O", 0.3031, 0.9614, 0.7079], ["O", 0.3965, 0.4399, 0.589], ["O", 0.1736, 0.1289, 0.7383], ["O", 0.7456, 0.4759, 0.48], ["O", 0.5488, 0.9156, 0.4716], ["O", 0.3934, 0.4025, 0.9208], ["O", 0.754, 0.7, 0.9565], ["Hf", 0.5331, 0.5407, 0.9447], ["Hf", 0.4013, 0.9615, 0.5592], ["O", 0.9418, 0.2231, 0.7614], ["O", 0.4894, 0.6393, 0.0734], ["O", 0.9883, 0.2568, 0.9953], ["O", 0.4339, 0.0916, 0.3063], ["B", 0.3501, 0.1768, 0.2756], ["O", 0.281, 0.2285, 0.3637], ["O", 0.1615, 0.5243, 0.4981], ["O", 0.7624, 0.788, 0.766], ["Hf", 0.4085, 0.6205, 0.56], ["Hf", 0.7873, 0.2931, 0.7862], ["O", 0.0602, 0.5365, 0.6823], ["O", 0.587, 0.6542, 0.5316], ["Hf", 0.3479, 0.2042, 0.9851], ["O", 0.8263, 0.6279, 0.263], ["B", 0.0983, 0.3088, 0.028], ["O", 0.4072, 0.8543, 0.205], ["O", 0.8412, 0.4614, 0.835], ["B", 0.5285, 0.4229, 0.2862], ["O", 0.6827, 0.9513, 0.9296], ["O", 0.9968, 0.9041, 0.6112], ["Hf", 0.6475, 0.8136, 0.6113], ["O", 0.8452, 0.1971, 0.1512], ["O", 0.0957, 0.5309, 0.3014], ["O", 0.6544, 0.0507, 0.1608], ["O", 0.2044, 0.0532, 0.9743], ["O", 0.4258, 0.0408, 0.0467], ["O", 0.1582, 0.7581, 0.3211], ["B", 0.1049, 0.4928, 0.7881], ["O", 0.1225, 0.8126, 0.7644], ["O", 0.8998, 0.5007, 0.0331], ["O", 0.4026, 0.8728, 0.9054], ["O", 0.1512, 0.9262, 0.1805], ["O", 0.5764, 0.5413, 0.3014], ["B", 0.0341, 0.8891, 0.7246], ["Hf", 0.8334, 0.0096, 0.1948], ["Hf", 0.2211, 0.388, 0.2648], ["Hf", 0.5617, 0.9578, 0.29], ["O", 0.8826, 0.3128, 0.4891], ["O", 0.182, 0.2818, 0.9486], ["B", 0.8809, 0.1878, 0.0302], ["Hf", 0.2928, 0.9145, 0.06], ["O", 0.1188, 0.365, 0.1293], ["B", 0.1524, 0.6336, 0.2387], ["O", 0.2099, 0.7563, 0.9882], ["B", 0.1516, 0.5713, 0.6068], ["O", 0.78, 0.2287, 0.9575], ["O", 0.2702, 0.8903, 0.4507], ["O", 0.4371, 0.7779, 0.6547], ["B", 0.3197, 0.4807, 0.8526], ["Hf", 0.8909, 0.9654, 0.4815], ["O", 0.269, 0.5908, 0.2089], ["B", 0.6684, 0.045, 0.6829], ["O", 0.9765, 0.9593, 0.8105], ["O", 0.7504, 0.0016, 0.6055], ["O", 0.6144, 0.6294, 0.807], ["O", 0.3515, 0.6947, 0.4032], ["O", 0.3765, 0.1319, 0.8179], ["O", 0.8367, 0.8516, 0.1115], ["O", 0.5888, 0.3214, 0.4737], ["Hf", 0.4477, 0.6739, 0.2305], ["O", 0.6717, 0.1382, 0.7569], ["O", 0.2434, 0.6523, 0.6392], ["O", 0.5647, 0.9661, 0.6985], ["Hf", 0.0569, 0.1281, 0.867], ["Hf", 0.8728, 0.6589, 0.1027], ["B", 0.8642, 0.4367, 0.4755], ["O", 0.5786, 0.33, 0.2313], ["O", 0.0482, 0.4973, 0.8917], ["O", 0.6865, 0.3734, 0.6559], ["Hf", 0.4136, 0.2991, 0.4904], ["O", 0.643, 0.4272, 0.0199], ["O", 0.989, 0.754, 0.9708], ["O", 0.9794, 0.1324, 0.4413], ["Hf", 0.5288, 0.0256, 0.8914]]}, "run_times": ["r²SCAN and HSE06 on the channel's crystal in our DFT code (8 atoms): 8 s on 16 vCPUs (Intel Xeon).", "melt, quench and vibrations of the glass with PET-MAD, 6 runs (110 atoms): 899 to 1,088 s each on 4 vCPUs (Intel Xeon).", "r²SCAN relaxation of the glass in our DFT code, 6 runs (110 atoms): 247 to 1,365 s each on 16 vCPUs (AMD EPYC, Intel Xeon).", "levels of the glass in our DFT code, once with HSE06 and twice with dielectric-dependent PBE0, 6 runs (110 atoms): 320 to 625 s each on 16 vCPUs (AMD EPYC, Intel Xeon).", "melt and quench of the insulator on the channel with PET-MAD, 10 runs (279 atoms): 681 to 1,818 s each on 16 vCPUs (AMD EPYC, Intel Xeon).", "r²SCAN relaxation of the stack in our DFT code, 10 runs (375 atoms): 219 to 516 s each on 16 vCPUs (AMD EPYC)."]}